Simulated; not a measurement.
{"formula": "K4PbF6", "space_group": "R-3c", "property": "electronic permittivity and Born charges", "method": {"name": "HSE06 perturbation theory, with the ions held, on the structure from r²SCAN", "program": "dft", "known_error": "In our tests of HSE06 on 19 crystals without moments, the electronic permittivity was typically 2% from the measured one, and at worst 35% too low."}, "notes": ["The indices and the reflectance, at normal incidence, hold well below the gap and above the vibrations, and the polarisability is by Clausius and Mossotti's relation. A single permittivity is a mean over directions, and the single index and the reflectance follow from the mean electronic permittivity. The principal indices are listed lowest first, and the birefringence is their spread.", "Tensors have x along a and y in the plane of a and b, and a Born tensor is that of the atom at its site's listed position, with a row for each direction of the field. An element's sites are numbered in the structure's order.", "The structure's stability wasn't tested in HSE06.", "The values leave out spin–orbit coupling.", "The remaining notes are on the crystal's structure and ground state.", "Without spin–orbit coupling, the gap in r²SCAN of a halide of Tl or Pb is typically about 10% too narrow.", "With spin–orbit coupling a gap in r²SCAN is usually too narrow, so it needn't be nearer the real one than the gap without."], "structure": {"cell": {"a": 10.589, "c": 13.118}, "sites": [["K", "6a", 0, 0, 0.25], ["K", "18e", 0.3578, 0, 0.25], ["Pb", "6b", 0, 0, 0], ["F", "36f", 0.0301, 0.1955, 0.3897]], "relaxed_in": "r²SCAN", "starting_structure": "a calculated one from the Materials Cloud three-dimensional crystals database, as copied in the data set Massive Atomic Diversity"}, "values": {"electronic_permittivity": 2.13, "refractive_index": 1.46, "principal_refractive_indices": [1.454, 1.454, 1.475], "birefringence": 0.021, "reflectance_below_the_gap": 0.035, "electronic_polarisability_Å3_per_formula_unit": 13.9, "electronic_permittivity_tensor": [[2.11, 0, 0], [0, 2.11, 0], [0, 0, 2.17]], "born_charges_e": [{"site": "K1", "mean": 1.13, "tensor": [[0.97, 0, 0], [0, 0.97, 0], [0, 0, 1.46]]}, {"site": "K2", "mean": 1.19, "tensor": [[1.16, 0, 0], [0, 1.25, 0.09], [0, 0.07, 1.14]]}, {"site": "Pb", "mean": 2.73, "tensor": [[2.61, 0.04, 0], [-0.04, 2.61, 0], [0, 0, 2.96]]}, {"site": "F", "mean": -1.24, "tensor": [[-0.96, 0.28, -0.21], [0.24, -1.44, 0.48], [-0.21, 0.47, -1.31]]}]}, "ground_state": {"method": "r²SCAN", "program": "dft", "energy_above_hull_meV_per_atom": 57, "magnetic_order": "none"}, "run_times": {"this_property": ["HSE06 single point (22 atoms, 2×2×2 k-mesh): 11 s on 16 vCPUs (AMD EPYC).", "HSE06 DFPT permittivity and Born charges with their ground state (22 atoms, 2×2×2 k-mesh, further k-points of its own for the field's response): 41 s on 16 vCPUs (AMD EPYC).", "Together these used 14 vCPU-minutes."]}}